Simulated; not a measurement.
{"formula": "CdCoP2O7", "space_group": "P1", "property": "orbital make-up of the electronic states", "method": {"name": "r²SCAN+U (U = 2.3 eV on Co), with Löwdin's projections of the states", "program": "our DFT code", "known_error": "In our tests on eleven compounds of Cr to Ni, VASP's U, which acts on other orbitals than our DFT code's, gave the d states 1 to 9 points more of the valence edge, in one made the lowest empty state another band's, and moved the d states' centre up by up to 0.4 eV and the anion's p down by up to 0.6 in the five where those were compared, while another choice of orbitals often changes a share by 10 to 60% of itself."}, "notes": ["Our DFT code projects the states on free atoms' orbitals, made orthogonal by Löwdin's method, and our own script averages over energy, so counts and shares are approximate.", "A shell's centre is the mean energy of the middle 80% of its filled states, over all its element's atoms, and its marks are the means around their 10% and 90% points. Its count includes its share of the bonds, so a formally empty shell has one too.", "What a shell has below the lowest energy that is counted, as in the 2s bands of N, O and F, is left out, so its count can be short.", "In our tests against measurement (in arXiv:1505.05245 and arXiv:2007.11150), r²SCAN put the d states of Zn and Cd 1.6 to 3.2 eV too high.", "Energies are from the valence-band top, and states are counted down to −12 eV, or −17 for Cd 4d. A shell may have gaps between its marks, so its centre is a mean and needn't be a level. Weight in a distant band can pull a mark far out, and the centre too.", "The U lowers the filled states of the shell that it acts on and raises the empty ones, so these figures depend on its size.", "The shares of the highest filled and the lowest empty state are means over any states that are degenerate with them. Those within 0.3 eV can differ, since a flatter band nearby can outweigh that state.", "The rest of the states lies in shells that aren't named, such as most elements' outer s, or in no orbital, as between the atoms. Most metals' empty p shells aren't projected on, so their neighbours' counts and shares take in part of that weight.", "The remaining notes are on the crystal's structure and ground state.", "In our tests on oxides, the gap in r²SCAN with a U missed measured ones by 0.5 eV on average, and was about as often too wide as too narrow.", "r²SCAN+U can choose the wrong magnetic order, or give one to a crystal that really has none.", "With a U, an order of the d orbitals can distort a crystal far more than it really does."], "caution": "The crystal's structure or ground state is in some doubt; see the notes after the results.", "structure": {"cell": {"a": 4.541, "b": 5.408, "c": 5.429, "alpha": 104.21, "beta": 96.91, "gamma": 97.08}, "sites": [["Cd", "1a", 0, 0, 0], ["Co", "1a", 0.994, 0.6149, 0.3856], ["P", "1a", 0.4075, 0.5109, 0.9202], ["P", "1a", 0.5837, 0.0827, 0.4943], ["O", "1a", 0.2095, 0.4094, 0.0946], ["O", "1a", 0.2422, 0.6493, 0.7494], ["O", "1a", 0.288, 0.9333, 0.3361], ["O", "1a", 0.4941, 0.249, 0.754], ["O", "1a", 0.7045, 0.6681, 0.0683], ["O", "1a", 0.7504, 0.2552, 0.3574], ["O", "1a", 0.7809, 0.9077, 0.5947]], "relaxed_in": "r²SCAN+U (U = 2.3 eV on Co)", "starting_structure": "a calculated one from the Open Quantum Materials Database"}, "values": {"filled_shells": {"Cd 4d": {"electrons_per_atom": 9.9, "centre_eV": -6.62, "lower_mark_eV": -7.6, "upper_mark_eV": -4.6}, "Co 3d": {"electrons_per_atom": 7.2, "centre_eV": -2.22, "lower_mark_eV": -5.2, "upper_mark_eV": -0.2}, "P 3p": {"electrons_per_atom": 1.1, "centre_eV": -6.07, "lower_mark_eV": -10.0, "upper_mark_eV": -2.8}, "O 2p": {"electrons_per_atom": 5.1, "centre_eV": -3.66, "lower_mark_eV": -7.6, "upper_mark_eV": -1.1}}, "shares_within_0.3_eV_of_the_valence_band_top_percent": {"Co 3d": 72, "O 2p": 26, "the rest": 1}, "shares_within_0.3_eV_of_the_conduction_band_bottom_percent": {"Co 3d": 93, "O 2p": 3, "P 3p": 1, "the rest": 4}, "shares_of_the_highest_filled_state_percent": {"Co 3d": 63, "O 2p": 36, "the rest": 1}, "shares_of_the_lowest_empty_state_percent": {"Co 3d": 95, "O 2p": 2, "the rest": 3}}, "ground_state": {"method": "r²SCAN+U", "program": "our DFT code", "energy_above_hull_meV_per_atom": 1, "magnetic_order": "antiferromagnetic"}, "notes_on_the_results": {"notes": ["The remaining notes are on the crystal's structure and ground state.", "The crystal's structure is within 0.1 Å of space group C2.", "The crystal's relaxation began in space group C2 with 11 atoms in the primitive cell, and didn't keep that symmetry.", "The electrons with a U may settle in several states, and this is the lowest that a search found in this cell."]}, "run_times": {"this_property": ["Our DFT code, r²SCAN+U single point with density of states (22 atoms, 75 k-points, 847-point k-mesh for the density of states, spin-polarised): 4.1 min on 16 vCPUs (Intel Xeon)."]}}